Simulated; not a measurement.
{"series": "Planar faults in hcp Ti", "what_changes": "the fault or slip", "about": "These values are gathered from the members' own records, and the series may have further members that aren't given here. A pair of members is compared in the methods that have both. The methods disagree on it if two put it in opposite orders, each by more than any stated margin, and it's otherwise too close to tell if one is within that margin. Signs are counted likewise. A percentage is null where the mean size is within the margin. Agreement between methods doesn't show that they're right.", "quantities": [{"quantity": "the fault's energy, in mJ/m²", "methods_and_checks": [{"for": ["I1 stacking fault on (0 0 0 1)", "I2 stacking fault on (0 0 0 1)", "I3 (T2) stacking fault on (0 0 0 1)", "extrinsic stacking fault on (0 0 0 1)", "inclusion of four cubically stacked layers on (0 0 0 1)"], "about": "r²SCAN relaxed a member in the DFT code, with plane waves and PAW, and any other functional is a single point on that structure, scaled to its own volume but for HSE06 and TASK. Against measured intrinsic faults in eight fcc metals, three of them from compilations, the median error was 7% (11 mJ/m²) in r²SCAN, 9% in PBEsol and 21% in RPBE. Other stackings weren't checked, nor any hcp metal but Co."}, {"for": ["coherent twin boundary on (1 0 -1 1)", "coherent twin boundary on (1 0 -1 2)"], "about": "r²SCAN relaxed a member in the DFT code, with plane waves and PAW, and any other functional is a single point on that structure, scaled to its own volume but for HSE06 and TASK. Boundaries of this sort haven't been checked against measurements."}], "members": [{"member": "I1 stacking fault on (0 0 0 1)", "r2SCAN": 186.0, "PBEsol": 181.0, "RPBE": 161.0, "LDA": 194.0}, {"member": "I2 stacking fault on (0 0 0 1)", "r2SCAN": 343.0, "PBEsol": 324.0, "RPBE": 295.0, "LDA": 334.0}, {"member": "I3 (T2) stacking fault on (0 0 0 1)", "r2SCAN": 383.0, "PBEsol": 384.0, "RPBE": 335.0, "LDA": 415.0}, {"member": "coherent twin boundary on (1 0 -1 1)", "r2SCAN": 133.0, "PBEsol": 123.0, "RPBE": 132.0, "LDA": 110.0}, {"member": "coherent twin boundary on (1 0 -1 2)", "r2SCAN": 377.0, "PBEsol": 337.0, "RPBE": 331.0, "LDA": 322.0}, {"member": "extrinsic stacking fault on (0 0 0 1)", "r2SCAN": 490.0, "PBEsol": 441.0, "RPBE": 416.0, "LDA": 439.0}, {"member": "inclusion of four cubically stacked layers on (0 0 0 1)", "r2SCAN": 653.0, "PBEsol": 572.0, "RPBE": 548.0, "LDA": 562.0}], "agreement": {"margin": 2.0, "all methods": {"on_each_member's_sign": {"agree": 7, "disagree": 0}, "on_each_pair's_order": {"agree": 20, "disagree": 1}}, "PBEsol against r2SCAN": {"on_each_member's_sign": {"agree": 7, "disagree": 0}, "on_each_pair's_order": {"agree": 21, "disagree": 0}, "mean_difference": -29.0, "mean_absolute_difference_as_percent_of_the_mean_size": 8.0, "mean_absolute_difference_in_changes_between_members_as_percent_of_their_mean_size": 16.5}, "RPBE against r2SCAN": {"on_each_member's_sign": {"agree": 7, "disagree": 0}, "on_each_pair's_order": {"agree": 21, "disagree": 0}, "mean_difference": -49.6, "mean_absolute_difference_as_percent_of_the_mean_size": 13.5, "mean_absolute_difference_in_changes_between_members_as_percent_of_their_mean_size": 18.7}, "LDA against r2SCAN": {"on_each_member's_sign": {"agree": 7, "disagree": 0}, "on_each_pair's_order": {"agree": 20, "disagree": 1}, "mean_difference": -27.0, "mean_absolute_difference_as_percent_of_the_mean_size": 10.5, "mean_absolute_difference_in_changes_between_members_as_percent_of_their_mean_size": 24.3}}}]}